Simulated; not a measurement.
{"formula": "Sr2Rh12P7", "space_group": "P-3", "property": "orbital make-up of the electronic states", "method": {"name": "r²SCAN, with Löwdin's projections of the states", "program": "our DFT code", "known_error": "In our tests on 61 crystals, our DFT code and VASP agreed within 0.05 eV on a centre and 1 point on a share nine times in ten, but another choice of orbitals often changes a share by 10 to 60% of itself, and typically moves a centre by 0.1 eV, or by 0.3 for an early metal's d and 0.7 for a metal's p."}, "notes": ["Our DFT code projects the states on free atoms' orbitals, made orthogonal by Löwdin's method, and our own script averages over energy, so counts and shares are approximate.", "A shell's centre is the mean energy of the middle 80% of its filled states, over all its element's atoms, and its marks are the means around their 10% and 90% points. Its count includes its share of the bonds, so a formally empty shell has one too.", "Energies are from the Fermi level, and states are counted down to −12 eV, or −17 for P 3p. A shell may have gaps between its marks, so its centre is a mean and needn't be a level. Weight in a distant band can pull a mark far out, and the centre too.", "Densities of states are of both spins, and are converged to about 5%, except beside narrow peaks and in dips. Those at the Fermi level are averaged over about 0.1 eV, so beside a steep edge they take in its tail.", "The rest of the states lies in shells that aren't named, such as most elements' outer s, or in no orbital, as between the atoms. Most metals' empty p shells aren't projected on, so their neighbours' counts and shares take in part of that weight.", "The empty d shell of Sr is projected on for the shares, and not for the counts.", "The d shell of Sr is wide enough to take in part of the neighbours' states, so its weight at the Fermi level can be too high."], "values": {"filled_shells": {"Rh 4d": {"electrons_per_atom": 8.2, "centre_eV": -3.17, "lower_mark_eV": -5.9, "upper_mark_eV": -1.2}, "P 3p": {"electrons_per_atom": 3.5, "centre_eV": -5.37, "lower_mark_eV": -7.0, "upper_mark_eV": -1.8}}, "states_at_the_fermi_level_per_eV_per_atom": 0.62, "mean_states_per_eV_per_atom_in_ranges_from_the_fermi_level": {"−1.5 to 0 eV": 0.53, "−0.3 to 0 eV": 0.45, "0 to 0.3 eV": 0.6, "0 to 1.5 eV": 0.49}, "shares_at_the_fermi_level_percent": {"Rh 4d": 73, "P 3p": 16, "Sr 4d": 4, "the rest": 8}, "states_at_the_fermi_level_per_eV_per_atom_of_its_element": {"Sr 4d": 0.24, "Rh 4d": 0.79, "P 3p": 0.3}}, "structure": {"cell": {"a": 9.616, "c": 3.866}, "sites": [["Sr", "2d", "1/3", "2/3", 0.2469], ["Rh", "6g", 0.0602, 0.4415, 0.7487], ["Rh", "6g", 0.1098, 0.2575, 0.2488], ["P", "1a", 0, 0, 0], ["P", "6g", 0.1114, 0.7109, 0.7449]], "relaxed_in": "r²SCAN", "starting_structure": "a calculated one from the Alexandria database"}, "ground_state": {"method": "r²SCAN", "program": "our DFT code", "energy_above_hull_meV_per_atom": 32, "magnetic_order": "none"}, "notes_on_the_results": {"notes": ["Within 1.5 eV of the Fermi level the density of states, per eV and atom and averaged over about 0.1 eV, is highest (1.18) at the lower end of that range. Within 1.5 eV of the Fermi level it is lowest (0.23) at −0.30 eV."]}, "run_times": {"this_property": ["Our DFT code, r²SCAN single point with density of states, 2 runs (21 atoms, 225 k-points, 1,088-point k-mesh for the density of states): 60 to 63 s each on 16 vCPUs (AMD EPYC).", "Of these, the runs added for the analysis of the shells (methods run: r²SCAN) used 16 vCPU-minutes.", "Of these, the runs added for the analysis of the Fermi level (methods run: r²SCAN) used 17 vCPU-minutes.", "A calculation may also rest on runs that weren't added for it."]}}